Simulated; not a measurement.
{"formula": "Rb2Pt(H2O2)(CN)4", "space_group": "C2/c", "property": "band gap", "method": {"name": "HSE06, without phonons or spin–orbit coupling, but for the values that name the coupling", "program": "dft", "known_error": "We have no test on such crystals, and in our tests on nine compounds of Pd, Pt or Ir without moments, none an oxide, fluoride or chloride, HSE06 missed the measured gap by 0.3 eV on average, either way."}, "notes": ["If this gap lies between the filled and the empty d levels of Pt, excitations within that shell can absorb light far below it.", "The change that spin–orbit coupling makes to the gap is from HSE06 made self-consistent with it."], "structure": {"cell": {"a": 13.629, "b": 11.602, "c": 6.606, "beta": 106.33}, "sites": [["Rb", "8f", 0.1714, 0.3552, 0.2102], ["Pt", "4a", 0, 0, 0], ["C", "8f", 0.0508, 0.1605, 0.5252], ["C", "8f", 0.1415, 0.0605, 0.0835], ["O", "8f", 0.0553, 0.4403, 0.7865], ["N", "8f", 0.0785, 0.2558, 0.5372], ["N", "8f", 0.2243, 0.0975, 0.1326], ["H", "8f", 0.0725, 0.38, 0.6963]], "relaxed_in": "r²SCAN", "starting_structure": "a calculated one from the Open Quantum Materials Database"}, "values": {"band_gap_eV": 2.59, "gap_type": "direct", "valence_top_at": "Γ", "conduction_bottom_at": "Γ", "least_direct_gap_eV": 2.59, "band_gap_with_spin_orbit_eV": 2.43, "least_direct_gap_with_spin_orbit_eV": 2.43}, "ground_state": {"method": "r²SCAN", "program": "dft", "energy_above_hull_meV_per_atom": 309, "band_gap_eV": 1.88, "band_gap_with_spin_orbit_eV": 1.73, "magnetic_order": "none"}, "run_times": {"this_property": ["HSE06 single point with band energies (30 atoms, 24 k-points, bands at 1 k-point): 13 s on 32 vCPUs (AMD EPYC).", "HSE06 single point (30 atoms, 9 k-points): 10 s on 16 vCPUs (AMD EPYC).", "HSE06+SOC single point (30 atoms, 9 k-points): 76 s on 16 vCPUs (Intel Xeon).", "Together these used 30 vCPU-minutes."]}}